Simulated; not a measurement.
{"formula": "Ta5NbC4", "space_group": "C2/m", "property": "plasma frequency and Fermi velocity", "method": {"name": "r²SCAN", "program": "The DFT code and BoltzTraP2 26.3.1", "known_error": "In our tests on 28 metals, its plasma frequencies missed the measured ones by 13% in the median and were mostly too high, most of all in the magnets Fe and FeSn, at 1.7 and 2.6 times the measured."}, "notes": ["BoltzTraP2 interpolated the bands from 3554 irreducible k-points. The sums over the Fermi surface are at 300 K, without spin–orbit coupling. The plasma frequency is Drude's, unscreened. All electrons are taken to have one mean free path λ, which isn't calculated. Correlations that make electrons heavier are left out."], "structure": {"cell": {"a": 13.637, "b": 3.111, "c": 6.247, "beta": 103.75}, "sites": [["Ta", "2a", 0, 0, 0], ["Ta", "4i", 0.3328, 0, 0.1714], ["Ta", "4i", 0.3345, 0, 0.6571], ["Nb", "2c", 0, 0, 0.5], ["C", "4i", 0.1673, 0, 0.5853], ["C", "4i", 0.4967, 0, 0.245]], "relaxed_in": "r²SCAN", "starting_structure": "a calculated one from the Alexandria database"}, "values": {"plasma_frequency_eV": 3.32, "rms_fermi_velocity_1e5_m_per_s": 4.87, "resistivity_times_mean_free_path_1e-16_ohm_m2": 23.1, "lowest_plasma_frequency_eV": 2.46, "highest_plasma_frequency_eV": 3.72, "resistivity_times_mean_free_path_along_best_axis_1e-16_ohm_m2": 18.9, "resistivity_times_mean_free_path_along_worst_axis_1e-16_ohm_m2": 37.0}, "ground_state": {"method": "r²SCAN", "program": "dft", "energy_above_hull_meV_per_atom": 85, "magnetic_order": "none"}, "notes_on_the_results": {"notes": ["The plasma frequency is 3.72 eV along b, 3.62 at 4° from c and 2.46 at 4° from the normal to the bc plane, with a root mean square of 3.32. On their own k-mesh, these sums have 0.23 states per eV and atom at the Fermi level.", "The resistivity times λ is 18.9 × 10⁻¹⁶ Ω m² along b, 20.0 at 4° from c and 37.0 at 4° from the normal to the bc plane, with a harmonic mean of 23.1."]}, "run_times": {"this_property": ["r²SCAN single point with band energies, 8 runs (10 atoms, 405 k-points): from 9 s (bands at 168 k-points) to 26 s (bands at 1,777 k-points) on 16 vCPUs (AMD EPYC), summing to 2.2 min.", "BoltzTraP2, band interpolation and Boltzmann transport, 3 runs (10 atoms, 5 bands): from 4 s (168 irreducible k-points) to 7 s (1,171 irreducible k-points) on 4 vCPUs (AMD EPYC), summing to 15 s.", "BoltzTraP2, band interpolation and Boltzmann transport (10 atoms, 5 bands, 3,554 irreducible k-points): 26 s on 32 vCPUs (AMD EPYC).", "Together these used 50 vCPU-minutes."]}}